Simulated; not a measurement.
{"material": "amorphous Al₅₆P₂₄Si₁₃La₇ oxide", "nominal_atomic_percent": {"Al": 19.96, "La": 2.5, "O": 64.35, "P": 8.56, "Si": 4.63}, "how_its_cells_were_made": "The learned potential PET-MAD-S 1.6 cooled 6 melts of about 100 atoms (starting temperature 3700 to 4500 K) at 81 to 98 K/ps, with its pressure corrected to DFT's, to 45% of their starting temperature, and then to 300 K in a few ps. VASP, in r²SCAN+rVV10 without spin, then relaxed each glass's atoms and volume at 0 K. Springs kept the hot anions from pairing. So fast a quench leaves more disorder than a real glass has, and the composition may really crystallise or unmix.", "cell": "Number 3 of 6. One cell's values scatter about the glass's.", "atoms_in_the_cell": {"Al": 19, "La": 3, "O": 63, "P": 8, "Si": 5}, "structure": {"method": "A learned potential's quench, last relaxed in r²SCAN+rVV10 by our DFT code.", "cubic_cell_side_angstrom": 10.656, "positions_angstrom": {"Al": [[5.18, 4.33, 1.6], [0.45, 2.44, 0.43], [2.99, 0.7, 10.22], [5.46, 10.43, 5.13], [4.02, 0.02, 7.26], [3.06, 5.99, 8.13], [9.82, 1.1, 3.2], [7.47, 10.36, 2.98], [1.39, 6.21, 5.61], [9.28, 7.46, 9.88], [8.67, 0.81, 0.14], [5.59, 10.6, 10.06], [1.14, 0.71, 6.15], [9.61, 4.81, 5.55], [0.22, 9.03, 4.51], [5.28, 2.84, 6.42], [8.77, 10.12, 5.57], [1.74, 2.06, 3.22], [1.85, 8.41, 7.26]], "La": [[8.46, 4.47, 0.42], [3.55, 7.6, 0.24], [5.71, 7.72, 8.01]], "O": [[7.0, 9.14, 1.78], [3.79, 5.39, 1.87], [0.89, 1.51, 4.59], [5.31, 8.9, 10.0], [6.77, 4.64, 2.31], [0.87, 4.37, 6.09], [7.19, 6.77, 6.5], [5.63, 3.87, 10.59], [10.36, 7.85, 3.2], [8.37, 0.95, 6.47], [4.68, 2.83, 2.25], [7.12, 10.04, 4.73], [10.2, 0.05, 10.1], [6.85, 2.77, 5.66], [3.16, 0.85, 2.9], [10.59, 8.36, 0.01], [7.09, 5.16, 9.1], [8.97, 8.37, 5.89], [5.7, 6.98, 1.18], [5.59, 5.9, 4.29], [4.64, 5.64, 9.14], [0.5, 3.99, 8.56], [7.17, 0.52, 10.03], [2.91, 5.8, 4.44], [2.1, 5.87, 9.78], [1.95, 9.87, 10.38], [2.09, 3.71, 3.07], [8.75, 2.08, 4.23], [10.56, 10.19, 5.95], [3.44, 9.08, 2.08], [2.39, 10.23, 6.84], [5.27, 9.56, 6.73], [4.25, 6.24, 6.62], [9.97, 5.89, 9.75], [1.3, 8.0, 5.48], [8.03, 7.28, 0.44], [0.6, 9.09, 8.42], [5.48, 3.46, 8.09], [8.5, 0.74, 1.92], [1.39, 2.13, 7.2], [3.28, 7.91, 8.41], [4.37, 3.86, 5.39], [4.69, 1.21, 6.09], [9.61, 6.12, 6.74], [1.95, 1.98, 10.43], [7.47, 7.06, 2.93], [9.37, 2.41, 10.64], [5.79, 0.54, 3.1], [8.53, 7.83, 8.31], [0.13, 5.7, 4.35], [1.61, 6.55, 7.3], [0.5, 4.18, 0.49], [4.48, 0.66, 0.7], [0.41, 1.74, 2.09], [3.96, 9.69, 4.44], [1.54, 9.8, 3.55], [1.43, 6.26, 2.35], [9.41, 10.12, 3.82], [9.64, 5.67, 2.11], [2.8, 4.17, 7.69], [8.22, 5.06, 4.52], [9.19, 3.3, 6.36], [4.21, 0.51, 8.94]], "P": [[0.51, 9.54, 9.86], [8.28, 2.27, 5.69], [5.72, 4.51, 9.18], [1.42, 3.64, 7.36], [3.01, 9.86, 3.27], [7.0, 7.63, 1.56], [8.58, 7.24, 6.84], [10.62, 6.4, 2.94]], "Si": [[7.05, 5.6, 3.62], [4.68, 1.28, 2.21], [4.39, 5.44, 5.25], [2.57, 5.19, 2.89], [0.71, 5.07, 9.83]]}}, "density": {"method": "The volume that VASP's r²SCAN+rVV10 gave after the learned potential's quench.", "known_error": "It was 4% from the measured density (root mean square) in 45 oxide glasses and dense films.", "g_per_cm3": 3.19}, "thermal_conductivity": {"method": "Calculated by the harmonic theory of Allen and Feldman, in r²SCAN+rVV10 without spin, by our plane-wave PAW DFT code. That relaxed the cell's atoms again at its volume, to 0.003 eV/Å, and found its force constants by perturbation theory, at 500 eV and Γ. They were interpolated to 4×4×4 wavevectors, with the long-ranged forces of the Born charges. A mode's diffusivity sums its couplings to the others by the heat flux, and we gave that sum's delta function a Gaussian's standard deviation of 1.5 meV, which is four spacings of the lower half of the modes. The modes have Bose–Einstein statistics, and the structure is frozen at every temperature. Anharmonicity, the long free paths of sound waves, any electrons' heat and a film's interfaces are left out.", "known_error": "It usually reads low, and it failed its check on films. For about 55 bulk oxide glasses at room temperature, it gave a median 0.8 of the measured value, and 0.65 to 1.1 for eight in ten. About a quarter of those were measured as diffusivities, which we multiplied by our own heat capacities. For 19 oxide and nitride films the median was 0.8 too, but that range was 0.5 to 1.6, and it predicted the changes between one laboratory's films no better than assuming none. In–Zn and In–Ga–Zn oxides read 0.45 to 0.75, and no oxide of Hf or Zr could be checked. Other temperatures are nearly unchecked, and the cold values can be much lower still, as Si₃N₄'s was at 100 K.", "at_300_k_w_per_m_k": 0.965, "along_x_y_and_z_at_300_k_w_per_m_k": [1.04, 0.978, 0.875], "by_temperature_w_per_m_k": {"100 K": 0.442, "150 K": 0.639, "200 K": 0.783, "250 K": 0.888, "300 K": 0.965, "400 K": 1.07, "500 K": 1.13, "600 K": 1.17}}, "dielectric_response": {"method": "Perturbation theory in r²SCAN+rVV10 by our DFT code, on a shifted 2×2×2 mesh, with the ions' part from the harmonic modes at Γ. One soft mode can dominate that part in a cell.", "known_error": "These weren't themselves checked against measurements. In 356 oxide cells both constants were a median 2% above those of a method in VASP, whose static constant erred by about 25% against measured oxides. That one was 1.6 to 1.8 times too high for five of nine films with much La or Zr, and only 0.4 to 0.6 of the four highest measured constants, those of Nb₂O₅, SrTa₂O₆, LaLuO₃ and a bismuth borate.", "electronic_dielectric_constant": 2.66, "static_dielectric_constant": 7.43, "mean_born_charges_e": {"Al": 2.83, "La": 3.93, "O": -1.76, "P": 3.58, "Si": 3.28}}, "run_times": ["r²SCAN+rVV10 relaxation, perturbation theory with a field and Allen–Feldman sums in our DFT code (98 atoms): 433 s on 16 vCPUs (AMD EPYC)."]}